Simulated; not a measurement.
{"formula": "ScAl3C3", "space_group": "P6_3/mmc", "property": "point defect", "of": {"defect": "Mg on Al's site", "site": ["Al", "4f", "1/3", "2/3", 0.6295]}, "method": {"name": "HSE06 supercell at one k-point, with the atoms held where r²SCAN left them after a search in PBEsol, and corrected for its size", "program": "VASP 6.6.1, with our DFT code for the band gap and the permittivities, and pydefect 0.10.1 for the correction", "known_error": "Only two deep acceptors' levels were checked, which were 0.06 and 0.13 eV deeper than measured."}, "notes": ["Only the nearest neighbours are listed, so longer bonds may be left out.", "A shallow level's depth isn't the hybrid's own, since the model takes its mass and permittivity from the study in r²SCAN.", "The remaining notes are on the crystal's structure and ground state.", "In an intermetallic compound, boride, carbide or silicide of a transition metal, the gap in r²SCAN can be too wide as well as too narrow."], "caution": "Some of these results are doubtful; see the notes after them.", "structure": {"cell": {"a": 3.346, "c": 16.722}, "sites": [["Sc", "2a", 0, 0, 0], ["Al", "2c", "1/3", "2/3", 0.25], ["Al", "4f", "1/3", "2/3", 0.6295], ["C", "2d", "1/3", "2/3", 0.75], ["C", "4f", "1/3", "2/3", 0.0869]], "relaxed_in": "r²SCAN", "starting_structure": "a measured one from the Crystallography Open Database"}, "values": {"host_band_gap_eV": 0.74, "stable_charges": [0, -1], "transition_levels": [{"charges": "0/-1", "above_valence_band_eV": 0.0, "below_conduction_band_eV": 0.74, "kind": "shallow acceptor"}]}, "ground_state": {"method": "r²SCAN", "program": "our DFT code", "energy_above_hull_meV_per_atom": 0, "magnetic_order": "none"}, "notes_on_the_results": {"notes": ["Charges from +1 to −1 were calculated, in a supercell of 126 atoms whose images lie 10.0 Å apart. There, at one mean-value k-point, away from Γ, VASP relaxed seven defect structures with PBEsol, and then, with r²SCAN, the best at each charge that the defect held. A relaxation stops, often at its first step in the second functional, once it is predicted to gain under 4 meV more in the first or 8 meV in the second, and that gain is counted. One that runs out of steps may have up to 50 meV left. The size correction (after Kumagai and Oba) uses a static permittivity of 22 to over 200 by axis. Of two sites it is on the one that is lowest at a charge of −1, by 0.41 eV in PBEsol. Its other charges were started only there, and on another site its levels may differ.", "VASP then ran HSE06 on two of the defect's structures and on the perfect cell, with the atoms held. Those are the states that were stable in r²SCAN or might become so, and the hybrid hasn't tested any other charge. The valence-band top is the perfect cell's highest level, moved by r²SCAN's step from its k-point to the true top, and the gap of 0.7 eV is HSE06's by our DFT code.", "As the Fermi level rises through the gap, the defect's charge goes from 0 to −1. (0/−1) is shallow: no deeper state of its hole was found, and a hydrogen-like model with a calculated band mass of 0.34 free-electron masses binds it by under 0.01 eV. No positive state was found to be stable in the gap.", "Counting from the valence-band top, the study from r²SCAN's energies, in the same gap, has (0/−1) shallow, under 0.01 eV from the valence-band top by a hydrogen-like model.", "At a charge of −1, it has 4 C at 2.08 to 2.21 Å, where Al had 4 C at 2.01 to 2.06 Å.", "In HSE06 some of the charge is in a band at a charge of 0, so that state is left out.", "These further numbers aren't settled. A state at a charge of 0 isn't counted, since some of the charge is in a band. If it is counted, then by HSE06's own states, at 0 and −1, (0/−1) lies 0.43 eV inside the valence band. The energy of so spread a hole depends on the cell. At its one k-point, the perfect crystal's highest filled level lies 0.60 eV below the valence-band top, and the hole gains up to 0.09 eV by exchange with itself."]}, "run_times": {"this_property": ["Our DFT code, r²SCAN single point (14 atoms, 98 k-points): 6 s on 4 vCPUs (AMD EPYC).", "Our DFT code, HSE06 single point (14 atoms, 128 k-points): 22 s on 16 vCPUs (AMD EPYC).", "Our DFT code, r²SCAN single point with band energies (14 atoms, 162 k-points, bands at 4 k-points): 6 s on 4 vCPUs (AMD EPYC).", "Our DFT code, r²SCAN DFPT Γ-point phonons, permittivity and Born charges with their ground state (14 atoms, 128 k-points, 363-point k-mesh for the density and further k-points of its own for the field's response): 25 s on 16 vCPUs (AMD EPYC).", "Our DFT code, r²SCAN DFPT Γ-point phonons with their ground state (14 atoms, 507 k-points): 32 s on 16 vCPUs (AMD EPYC).", "pydefect, finite-size charge corrections, 8 runs: 3 to 6 s each on 4 vCPUs, summing to 33 s.", "Its runs, timed or not, include those on the perfect crystal, and the semilocal search for the defect's structures."]}}